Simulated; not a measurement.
{"formula": "Mn2H2I7", "space_group": "P1", "property": "relaxed structure and formation energy", "method": {"name": "r²SCAN+U+rVV10 (U = 1.7 eV on Mn)", "program": "dft", "known_error": "On oxides and halides with a U in our tests, it missed measured formation enthalpies by 0.03 eV per atom and volumes by 2% on average. Its competing phases and elements may have used any of our builds. Put on one zero, their energies agreed within 0.13 meV per atom in nine of ten, but about one magnetic run in fifty ended in another state."}, "notes": ["A learned potential took the relaxation's first steps, and DFT finished it. No distortion of lower symmetry was looked for, except any that an order of spins or orbitals brings, so the crystal may be unstable against one.", "The values with spin–orbit coupling rest on a further run, with no atom moved and the spins started along c. All the others leave it out.", "The hull is built from a list of measured and predicted phases of these elements, in the same method. Most of those were relaxed by a learned potential and then loosely by DFT, which in a few left the potential's cell as it was.", "The energies of the metals with a U, and of O₂, F₂ and Cl₂, each have a shift that is fitted to measured formation enthalpies.", "A label such as Mn1 counts that element's sites, in the structure's order.", "The formation energy is relative to Mn's fitted energy, H₂ molecules and solid I₂.", "r²SCAN+U+rVV10 can choose the wrong magnetic order, or give one to a crystal that really has none."], "caution": "Some of these results are doubtful; see the notes after them.", "values": {"formation_energy_eV_per_atom": -0.386, "energy_above_hull_meV_per_atom": 77, "band_gap_eV": 0.0, "states_at_fermi_level_per_eV_per_atom": 0.18, "unenhanced_sommerfeld_coefficient_mJ_per_K2_per_mol_of_atoms": 0.42, "density_g_per_cm3": 4.68, "volume_Å3_per_atom": 32.28, "magnetic_order": "ferromagnetic", "kind_of_order_is_decided_in_this_method": false, "net_moment_μB_per_formula_unit": 9.0, "formation_energy_with_spin_orbit_eV_per_atom": -0.377, "band_gap_with_spin_orbit_eV": 0.0, "states_at_fermi_level_with_spin_orbit_per_eV_per_atom": 0.31, "dimensions_of_bonding": 2, "is_polar": true, "nearest_neighbours_Å": {"H–I": 1.64, "Mn–I": 2.72}, "neighbours": {"Mn1": "6 I (5 at 2.72 to 2.86 and 1 at 3.42 Å) [MnI₆ octahedron, uneven bonds, angles 82 to 97°]", "Mn2": "6 I at 2.79 to 3.11 Å [MnI₆ octahedron, uneven bonds, angles 86 to 94°]", "H1": "1 I at 1.66 Å, facing 1 I at 2.47 Å (I–H···I 176°)", "H2": "1 I at 1.64 Å, facing 1 I at 2.58 Å (I–H···I 179°)", "I1, I3 and I5": "2 Mn at 2.72 to 2.91 Å (87 to 93° apart)", "I2": "2 Mn at 2.80 and 2.86 Å (172° apart)", "I4 and I7": "1 H at 1.64 to 1.66 Å and 1 Mn at 3.11 to 3.42 Å", "I6": "1 H at 2.58 Å (bonded to another atom) and 2 Mn at 2.79 and 2.82 Å (Mn–I–Mn 92°)"}, "shortest_distances_of_other_pairs_Å": {"Mn–Mn": 3.91}, "lowest_mixture_of_other_formulas": [{"formula": "MnI2", "space_group": "P-3m1", "share_of_atoms": 0.545, "formation_energy_eV_per_atom": -0.848, "structure_is_from": "the Materials Project"}, {"formula": "I2", "share_of_atoms": 0.273}, {"formula": "H2", "share_of_atoms": 0.182}], "energy_above_that_mixture_meV_per_atom": 77}, "structure": {"cell": {"a": 7.056, "b": 7.069, "c": 7.491, "alpha": 94.55, "beta": 78.55, "gamma": 77.8}, "sites": [["Mn", "1a", 0, 0, 0], ["Mn", "1a", 0.4134, 0.255, 0.1028], ["H", "1a", 0.2723, 0.59, 0.5187], ["H", "1a", 0.862, 0.602, 0.7182], ["I", "1a", 0.071, 0.1893, 0.3234], ["I", "1a", 0.2139, 0.6253, 1.0243], ["I", "1a", 0.3282, 0.0663, 0.7777], ["I", "1a", 0.5056, 0.4641, 0.4449], ["I", "1a", 0.6554, 0.9082, 0.1688], ["I", "1a", 0.7663, 0.3278, 0.8997], ["I", "1a", 0.9235, 0.7785, 0.6058]], "relaxed_in": "r²SCAN+U+rVV10 (U = 1.7 eV on Mn)", "before_relaxation": {"source": "a calculated one from the Alexandria database", "space_group": "P1", "cell": {"a": 7.191, "b": 7.337, "c": 9.065, "alpha": 88.77, "beta": 82.1, "gamma": 70.61}, "sites": [["Mn", "1a", 0, 0, 0], ["Mn", "1a", 0.397, 0.257, 0.0559], ["H", "1a", 0.209, 0.5858, 0.3937], ["H", "1a", 0.9869, 0.6579, 0.6901], ["I", "1a", 0.0928, 0.1624, 0.2367], ["I", "1a", 0.1574, 0.6131, 0.9269], ["I", "1a", 0.2995, 0.0596, 0.8198], ["I", "1a", 0.4468, 0.49, 0.3112], ["I", "1a", 0.6903, 0.927, 0.1586], ["I", "1a", 0.7304, 0.2925, 0.8716], ["I", "1a", 0.881, 0.724, 0.5366]]}}, "notes_on_the_results": {"notes": ["The states at the Fermi level are averaged over about 0.1 eV. Its bands overlap so little that this average may be what gives it most of them, so they and the Sommerfeld coefficient are only rough.", "The crystal's relaxation moved far from the starting structure.", "Through its 6 I, each Mn shares edges with 2 Mn, and a corner with 1 Mn (Mn–I–Mn 172°).", "The strongest bonds, judged by their lengths, form layers and separate HI groups, and the shortest contact between those is H–I at 2.47 Å. Between atoms other than H it is Mn–I at 3.42 Å.", "The magnetic order is undecided, since the lowest states are too close to rank with confidence.", "Occupations of the d shells' natural orbitals, out of 1 for each spin, with U = 1.7 eV on Mn: Mn1, majority 1.00 × 4, 0.90 and minority 0.18, 0.10, 0.04 × 2, 0.03; Mn2, majority 1.00 × 4, 0.95 and minority 0.14, 0.11, 0.03 × 3.", "The electrons with a U may settle in several states, and this is the lowest that a search found in this cell.", "It has no gap, as the valence and conduction bands overlap, by at least 0.07 eV.", "With spin–orbit coupling it has no gap, as the valence and conduction bands, of both spins together, overlap by at least 0.06 eV. Without it there is none, as they overlap by at least 0.07 eV. The two overlaps come from different k-points, so a change in them needn't all be the coupling's.", "The crystal comes out as a metal with its U, which suits insulators: a U favours moments, and an order of charges or orbitals that would open a gap can be missed."]}, "run_times": {"relaxation_and_ground_state": ["The learned potential PET-OMat, first guess at the structure, which DFT may not use (11 atoms): 9 s on 4 vCPUs (AMD EPYC).", "r²SCAN+U+rVV10 single point, 28 runs (spin-polarised): from 8 s (11 atoms, 48 k-points, light settings) to 95 s (44 atoms, 16 k-points, light settings) on 16 vCPUs, summing to 13 min.", "r²SCAN+U+rVV10 single point, 2 runs (11 atoms, 18 k-points, spin-polarised, light settings): 32 to 34 s each on 4 vCPUs (Intel Xeon).", "r²SCAN+U+rVV10 search for the lowest filling of the orbitals, 2 runs (11 atoms, 8 k-points, spin-polarised, light settings): 55 s to 1.9 min each on 4 vCPUs (Intel Xeon).", "r²SCAN+U+rVV10 relaxation, 5 runs (spin-polarised): from 1.9 min (11 atoms, 120 k-points, 4 steps) to 4.8 min (22 atoms, 168 k-points, 2 steps) on 16 vCPUs (Intel Xeon), summing to 14 min.", "r²SCAN+U+rVV10 single point with band energies, 5 runs (11 atoms, 336 k-points, spin-polarised): from 90 s (bands at 46 k-points) to 4.3 min (bands at 37 k-points) on 16 vCPUs (Intel Xeon), summing to 13 min.", "r²SCAN+U+rVV10 single point with density of states (11 atoms, 48 k-points, 384-point k-mesh for the density of states, spin-polarised): 66 s on 16 vCPUs (Intel Xeon).", "r²SCAN+U+rVV10+SOC single point with density of states (11 atoms, 48 k-points, 384-point k-mesh for the density of states): 4.0 min on 16 vCPUs (Intel Xeon).", "r²SCAN+U+rVV10+SOC single point with band energies (11 atoms, 48 k-points, bands at 19 k-points): 86 s on 16 vCPUs (Intel Xeon).", "Together these used 13 vCPU-hours."]}}